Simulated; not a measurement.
{"formula": "Sc6Fe2Al", "space_group": "Immm", "property": "Bader charges", "method": {"name": "r²SCAN, with Bader's analysis of the density", "program": "our DFT code", "known_error": "In our tests on over 100 crystals, our DFT code's and VASP's mean charges of an element differed by 0.01 e in the median, and by about 0.3 e at most, in perchlorates, where our DFT code's match a calculation with all the electrons."}, "notes": ["Sites are numbered by element in the order of the structure's list, and are given only where an element's atoms differ by 0.05 e or more.", "A Bader charge is not an oxidation state: in a salt it's usually smaller, and in an alloy it also counts how the atoms share the space.", "Our own script averages the atoms' charges, and gives any maximum of the density on a bond between two like atoms of a non-metal or metalloid to those atoms.", "Electrons between the atoms, as in an electride, count as an atom's unless the density has a maximum there.", "The remaining notes are on the crystal's structure and ground state.", "r²SCAN puts the magnetic metals Cr, Fe and Co too low in energy beside many of their compounds, so one that has been made can seem unstable, most of all where that element is among its competing phases.", "r²SCAN can give a metal moments that are too large, or that the real one lacks, and can choose the wrong order."], "structure": {"cell": {"a": 8.933, "b": 8.816, "c": 9.317}, "sites": [["Sc", "8l", 0, 0.2939, 0.2392], ["Sc", "8m", 0.2084, 0, 0.1842], ["Sc", "8n", 0.2804, 0.3147, 0], ["Fe", "4g", 0, 0.1301, 0], ["Fe", "4i", 0, 0, 0.3833], ["Al", "2b", 0, 0.5, 0.5], ["Al", "2d", 0.5, 0, 0.5]], "relaxed_in": "r²SCAN", "starting_structure": "a calculated one from the Alexandria database"}, "values": {"mean_charges_e": {"Sc": 1.14, "Fe": -2.21, "Al": -2.43}, "charges_of_unlike_sites_e": {"Sc1": 1.0, "Sc2": 1.17, "Sc3": 1.25, "Fe1": -2.08, "Fe2": -2.34, "Al1": -2.62, "Al2": -2.23}, "mean_basin_volumes_Å3": {"Sc": 15.0, "Fe": 27.8, "Al": 37.6}}, "ground_state": {"method": "r²SCAN", "program": "our DFT code", "energy_above_hull_meV_per_atom": 54, "magnetic_order": "ferromagnetic"}, "run_times": {"this_property": ["Our DFT code, r²SCAN single point with Bader charges (18 atoms, 256 k-points, spin-polarised): 1.9 min on 16 vCPUs (AMD EPYC)."]}}